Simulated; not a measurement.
{"title": "The residual resistivity of Al3Sc (L12) with W on sites of Al, 2.9 for each 100 of all its sites, which is 4% of its Al sites", "composition, at.%": {"Sc": 25.0, "Al": 72.1, "W": 2.9}, "the perfect crystal": "Al3Sc (L12), Pm-3m (221)", "series": ["The residual resistivity of Al3Sc (L12) with W on sites of Al", "The residual resistivity of Al3Sc (L12) with defects, about 3 for each 100 of all the crystal's sites", "The residual resistivity of aluminides with W on sites of Al, about 3 for each 100 of all the crystal's sites"], "method": "The Kubo–Greenwood formula, summed by our own script on the levels and velocities of plane-wave PAW DFT in VASP 6.6.1, in r²SCAN, PBEsol and LDA, all on structures that PBEsol relaxed at 400 eV on 2×2×2 k-points. Each method has one self-consistent run on each cell, on 8 other inequivalent k-points, at 400 eV, with a Gaussian smearing of 0.1 eV and the PBE PAW datasets Al, Sc_sv and W. The runs have no spin, and no moments were tried. A periodic cell conducts perfectly by itself, so each one's conductivity, as a mean over directions, was summed with an added scattering rate η of 0.1 to 0.5 eV (a Lorentzian's half width), and fitted to 1/(ρ + aη) + cη. The result is the cells' mean ρ, and the extrapolation is our own. The atoms are at rest, so it leaves out phonons, as well as grain boundaries, surfaces, spin–orbit coupling and localisation beyond the cell.", "structures found by": "Three supercells of different shapes each had 52 Sc and 156 Al sites. In each, 6 random Al atoms were replaced by W. Each cell was shaken and relaxed on the learned potential PET-MAD, and PBEsol then relaxed its atoms and its cell. The disorder is frozen in, and wasn't annealed. We didn't calculate whether the crystal would hold so much, or would hold it in this form, so a real film may instead have other defects, clusters or a second phase.", "our tests": "We compared about 680 of our results with about 3 defects for each 100 sites, in PBEsol, with the dilute limit by another method and program, which they needn't match exactly. In hosts with ample carriers, about 530 defects with no spin gave a median of 0.99 times that limit, with four fifths between 0.78 and 1.22 times, and all between 0.3 and 2.5. Another 70 weak scatterers, whose limit is under 5 µΩ·cm, gave 0.8 to 2.3 times, and 34 that were run with spin 0.2 to 1.9. In semimetals and other hosts with few carriers, 46 gave 0.1 to 3.3 times. That leaves out the cases that we call unresolved and ten whose guests lay in another place, and no larger amount was compared. The functionals share these errors, so their spread is no bound on them.", "lab check": "This method narrowly passed its lab check on crystals. r²SCAN (or PBEsol, for three with moments) was off by a factor of 1.32 on average, where our limit for passing is 1.35, against the measured residual resistivities of 21 crystals with 2 to 26% of vacancies or solutes. It gave 0.6 to 1.3 times the measured value, but 3.5 times for one nitride whose perfect crystal is unstable. It put in the right order all ten pairs that differ only in amount, and whose measured values differ by over 20%. None had interstitials or exchanged atoms, and none was of NiAl, TiN, Ru, Mo, Rh or Ir.", "results": {"r²SCAN": {"the residual resistivity, in µΩ·cm": 61.1, "the same from each cell alone, µΩ·cm": [53.9, 64.1, 65.3], "the same from η of 0.2 to 0.6 eV, µΩ·cm": 65.6, "the same for the perfect crystal, which should give zero, µΩ·cm": 0.2, "states at the Fermi level, per eV and atom": 0.34, "the perfect crystal's states there": 0.29}, "PBEsol": {"the residual resistivity, in µΩ·cm": 63.8, "the same from each cell alone, µΩ·cm": [56.3, 66.6, 68.6], "the same from η of 0.2 to 0.6 eV, µΩ·cm": 68.3, "the same for the perfect crystal, which should give zero, µΩ·cm": 0.3, "states at the Fermi level, per eV and atom": 0.37, "the perfect crystal's states there": 0.31}, "LDA": {"the residual resistivity, in µΩ·cm": 64.6, "the same from each cell alone, µΩ·cm": [57.3, 67.3, 69.2], "the same from η of 0.2 to 0.6 eV, µΩ·cm": 69.1, "the same for the perfect crystal, which should give zero, µΩ·cm": 0.3, "states at the Fermi level, per eV and atom": 0.37, "the perfect crystal's states there": 0.31}}, "the methods' range, as % of their mean": 6, "the resistivity over the number of defects for each 100 of all the sites, µΩ·cm": {"r²SCAN": 21, "PBEsol": 22, "LDA": 22}, "each element's rough share of the states at the Fermi level within the atoms' spheres, in r²SCAN, %": {"Sc": 59, "Al": 25, "W": 16}, "the relaxed cells, in PBEsol": {"density, g/cm³": 3.53, "the perfect crystal's density, g/cm³": 3.09, "swelling over the perfect crystal with as many sites, % by volume (unsure by 0.5 points or more)": -0.1, "the largest principal strain of any cell against the perfect crystal, at equal volumes, % (unsure by up to 2 points)": 0.3, "rms move of the atoms from their sites, Å": 0.05, "shortest and typical distance from an atom of the first element to the nearest of the second, Å": {"W–W": [2.53, 5.1], "W–Sc": [2.86, 2.88], "W–Al": [2.75, 2.77], "Sc–Sc": [4.0, 4.05], "Sc–Al": [2.81, 2.86], "Al–Al": [2.74, 2.86]}}, "the first cell": {"vectors, Å": [[-0.008, 8.153, -12.251], [0.005, 12.242, 8.176], [16.251, 0.0, 0.011]], "atoms, Å": [["Al", -0.01, 10.19, -10.21], ["Al", 2.03, 8.17, -10.21], ["Al", 2.04, 2.04, 0.0], ["Al", 16.25, 6.12, -2.05], ["Al", 2.03, 4.07, -2.04], ["Al", 2.03, 6.12, -4.08], ["Al", 16.24, 6.11, 2.07], ["Al", 2.03, 4.07, 2.05], ["Al", 2.03, 6.1, 0.0], ["Al", 0.0, 10.19, -6.14], ["Al", 2.03, 8.15, -6.13], ["Al", 2.03, 10.2, -8.16], ["Al", 16.21, 10.18, -1.92], ["Al", 1.99, 8.25, -1.99], ["Al", 2.01, 10.16, -4.07], ["Al", 16.24, 10.2, 2.03], ["Al", 2.0, 8.26, 2.01], ["Al", 16.17, 10.21, 6.07], ["Al", 2.02, 16.25, -6.06], ["Al", 2.04, 10.19, 4.11], ["Al", 0.06, 14.28, -6.07], ["Al", 2.02, 12.3, -6.07], ["Al", 2.02, 14.27, -8.16], ["Al", 1.96, 12.21, -2.01], ["Al", 16.25, 14.3, 2.07], ["Al", 2.01, 12.15, 2.0], ["Al", 1.99, 14.31, -0.06], ["Al", 16.23, 2.03, -2.03], ["Al", 2.03, 12.24, 6.14], ["Al", 2.04, 14.28, 4.1], ["Al", 0.01, 18.39, -2.03], ["Al", 2.01, 16.26, -2.06], ["Al", 2.03, 18.39, -4.07], ["Al", 16.25, 6.12, -6.13], ["Al", 2.04, 16.32, 2.05], ["Al", 2.04, 6.12, -8.17], ["Al", 4.06, 10.2, -10.21], ["Al", 6.09, 8.15, -10.2], ["Al", 6.1, 2.04, 0.0], ["Al", 4.04, 6.13, -2.04], ["Al", 6.09, 4.08, -2.04], ["Al", 6.1, 6.12, -4.08], ["Al", 4.05, 6.13, 2.05], ["Al", 6.09, 4.1, 2.05], ["Al", 6.09, 6.14, 0.01], ["Al", 4.04, 10.2, -6.12], ["Al", 6.09, 8.16, -6.12], ["Al", 6.08, 10.2, -8.16], ["Al", 3.93, 10.21, -1.96], ["Al", 6.1, 8.2, -2.03], ["Al", 6.09, 10.2, -4.06], ["Al", 3.96, 10.2, 2.0], ["Al", 6.09, 8.2, 2.05], ["Al", 6.1, 10.2, 0.02], ["Al", 4.06, 10.19, 6.14], ["Al", 6.07, 16.3, -6.1], ["Al", 6.1, 10.19, 4.08], ["Al", 3.97, 14.27, -6.04], ["Al", 6.08, 12.25, -6.11], ["Al", 6.07, 14.28, -8.14], ["Al", 3.99, 14.26, -2.07], ["Al", 6.09, 12.21, -2.02], ["Al", 6.09, 14.27, -4.06], ["Al", 4.05, 14.27, 2.05], ["Al", 6.1, 12.19, 2.06], ["Al", 6.09, 14.26, 0.02], ["Al", 4.07, 2.04, -2.04], ["Al", 6.1, 12.24, 6.14], ["Al", 6.1, 14.27, 4.1], ["Al", 4.05, 18.35, -2.02], ["Al", 6.09, 16.29, -2.02], ["Al", 6.09, 18.35, -4.07], ["Al", 4.07, 6.12, -6.12], ["Al", 6.1, 4.08, -6.11], ["Al", 6.09, 6.12, -8.15], ["Al", 8.12, 10.2, -10.2], ["Al", 10.14, 8.15, -10.2], ["Al", 10.15, 2.03, 0.01], ["Al", 8.15, 6.14, -2.04], ["Al", 10.16, 4.07, -2.04], ["Al", 10.16, 6.13, -4.08], ["Al", 8.14, 6.14, 2.05], ["Al", 10.15, 4.07, 2.05], ["Al", 10.16, 6.1, 0.01], ["Al", 8.12, 10.2, -6.12], ["Al", 10.15, 8.16, -6.12], ["Al", 10.14, 10.19, -8.16], ["Al", 8.25, 10.2, -1.97], ["Al", 10.2, 8.27, -1.98], ["Al", 10.18, 10.2, -4.08], ["Al", 8.23, 10.2, 2.0], ["Al", 10.19, 8.25, 2.01], ["Al", 8.12, 10.2, 6.14], ["Al", 10.16, 16.33, -6.11], ["Al", 10.16, 10.2, 4.11], ["Al", 8.12, 14.27, -6.11], ["Al", 10.15, 12.24, -6.12], ["Al", 10.15, 14.28, -8.15], ["Al", 8.15, 14.26, -2.03], ["Al", 10.2, 12.14, -1.98], ["Al", 10.16, 14.27, -4.07], ["Al", 8.14, 14.27, 2.06], ["Al", 10.19, 12.14, 2.01], ["Al", 10.16, 14.3, 0.01], ["Al", 8.12, 2.04, -2.03], ["Al", 10.17, 12.22, 6.14], ["Al", 10.16, 14.28, 4.1], ["Al", 8.12, 18.35, -2.03], ["Al", 10.15, 16.32, -2.03], ["Al", 10.16, 18.35, -4.08], ["Al", 8.12, 6.12, -6.12], ["Al", 10.15, 4.09, -6.12], ["Al", 10.14, 6.12, -8.16], ["Al", 12.18, 10.19, -10.2], ["Al", 14.21, 8.17, -10.21], ["Al", 14.22, 2.03, 0.0], ["Al", 12.19, 6.12, -2.05], ["Al", 14.22, 4.07, -2.04], ["Al", 14.22, 6.12, -4.08], ["Al", 12.2, 6.11, 2.07], ["Al", 14.22, 4.05, 2.05], ["Al", 14.22, 6.07, 0.0], ["Al", 12.18, 10.19, -6.12], ["Al", 14.21, 8.15, -6.13], ["Al", 14.21, 10.19, -8.16], ["Al", 12.24, 10.21, -1.93], ["Al", 14.22, 8.25, -1.99], ["Al", 14.2, 10.19, -4.06], ["Al", 12.2, 10.2, 2.03], ["Al", 14.22, 8.22, 2.07], ["Al", 12.28, 10.2, 6.07], ["Al", 14.22, 16.38, -6.17], ["Al", 12.21, 14.28, -6.1], ["Al", 14.22, 12.25, -6.12], ["Al", 14.22, 14.25, -8.15], ["Al", 12.18, 14.28, -2.06], ["Al", 14.27, 12.2, -1.99], ["Al", 14.25, 14.27, -3.98], ["Al", 12.21, 14.29, 2.06], ["Al", 14.22, 12.19, 2.06], ["Al", 14.28, 14.33, -0.1], ["Al", 12.2, 2.03, -2.03], ["Al", 14.22, 12.16, 6.07], ["Al", 14.23, 14.3, 4.1], ["Al", 12.19, 18.35, -2.03], ["Al", 14.27, 16.28, -2.04], ["Al", 14.2, 18.37, -4.06], ["Al", 12.18, 6.11, -6.13], ["Al", 14.22, 4.1, -6.13], ["Al", 14.22, 6.11, -8.18], ["Sc", 16.25, 0.01, 0.0], ["Sc", 0.0, 4.08, -4.08], ["Sc", 16.25, 4.07, 0.01], ["Sc", 0.0, 8.16, -8.17], ["Sc", 16.23, 8.16, -4.09], ["Sc", 16.23, 8.08, 0.02], ["Sc", 0.01, 8.14, 4.09], ["Sc", 0.0, 12.23, -8.17], ["Sc", 16.21, 12.16, -4.1], ["Sc", 16.25, 12.3, 0.01], ["Sc", 0.02, 12.26, 4.1], ["Sc", 16.23, 16.39, -4.08], ["Sc", 0.02, 16.35, 0.01], ["Sc", 4.06, 8.16, -12.24], ["Sc", 4.06, 4.08, -4.08], ["Sc", 4.07, 4.08, 0.0], ["Sc", 4.06, 8.16, -8.16], ["Sc", 4.06, 8.16, -4.07], ["Sc", 4.05, 8.16, 0.01], ["Sc", 4.06, 8.16, 4.1], ["Sc", 4.06, 12.24, -8.17], ["Sc", 4.06, 12.2, -4.05], ["Sc", 4.06, 12.24, 0.02], ["Sc", 4.06, 12.23, 4.1], ["Sc", 4.06, 16.33, -4.05], ["Sc", 4.08, 16.32, 0.03], ["Sc", 8.12, 20.39, -4.07], ["Sc", 8.13, 4.08, -4.07], ["Sc", 8.12, 4.08, 0.01], ["Sc", 8.11, 8.16, -8.16], ["Sc", 8.13, 8.17, -4.07], ["Sc", 8.15, 8.15, 0.01], ["Sc", 8.12, 8.16, 4.1], ["Sc", 8.11, 12.25, -8.16], ["Sc", 8.13, 12.23, -4.07], ["Sc", 8.14, 12.25, 0.02], ["Sc", 8.13, 12.23, 4.1], ["Sc", 8.13, 16.31, -4.06], ["Sc", 8.12, 16.31, 0.02], ["Sc", 12.18, 20.39, -4.07], ["Sc", 12.19, 4.08, -4.08], ["Sc", 12.18, 4.07, 0.01], ["Sc", 12.18, 8.15, -8.17], ["Sc", 12.19, 8.15, -4.09], ["Sc", 12.21, 8.09, 0.01], ["Sc", 12.18, 8.13, 4.11], ["Sc", 12.18, 12.24, -8.16], ["Sc", 12.19, 12.24, -4.1], ["Sc", 12.22, 12.31, 0.01], ["Sc", 12.18, 12.27, 4.1], ["Sc", 12.18, 16.32, -4.07], ["Sc", 12.19, 16.32, 0.01], ["W", 1.94, 10.2, 0.01], ["W", 0.11, 14.28, -2.17], ["W", 1.91, 14.25, -3.95], ["W", 10.25, 10.2, 0.02], ["W", 14.22, 10.2, 0.12], ["W", 14.22, 10.2, 3.97]]}, "run_times": ["relaxations with the learned potential PET-MAD, and not DFT, 4 runs (208 atoms): 28 to 47 s each on 4 vCPUs (AMD EPYC).", "PBEsol relaxation, in VASP, 4 runs (208 atoms): 578 to 1,341 s each on 32 vCPUs (AMD EPYC).", "r²SCAN single point with optical matrix elements, in VASP, 6 runs (208 atoms): 1,417 to 2,810 s each on 32 vCPUs (AMD EPYC, Intel Xeon).", "PBEsol single point with optical matrix elements, in VASP, 6 runs (208 atoms): 1,026 to 2,623 s each on 32 vCPUs (AMD EPYC, Intel Xeon).", "LDA single point with optical matrix elements, in VASP, 6 runs (208 atoms): 1,259 to 1,941 s each on 32 vCPUs (AMD EPYC, Intel Xeon)."]}